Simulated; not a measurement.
{"formula": "Eu(OH)Br", "space_group": "C2/m", "property": "lattice thermal conductivity", "of": {"temperature_K": 300}, "method": {"name": "the phonons' Boltzmann equation with three-phonon, four-phonon and isotope scattering but none by spins, and wave-like tunnelling between branches, on forces from r²SCAN", "program": "The DFT code, phono3py 4.13 and FourPhonon 1.3, with our own scripts for the force constants", "known_error": "In our tests near 300 K, some in PBEsol, crystals that were too anharmonic for this method or had imaginary modes came out at 0.3 to 4 times the measured value."}, "notes": ["The crystal is taken as perfectly ordered, and any mixing of its elements on one kind of site, as in a solid solution, would usually lower the conductivity, and greatly if their masses differ widely.", "The forces are those of the ferromagnetic state that was calculated, at 0 K. Heat that the spins carry is left out, and so is their scattering of phonons. That scattering would lower the lattice's part, above all where the spins are disordered. In our test at 300 K, MnF₂, MnO and MnTe, and NiO and Fe₂O₃ with a U, came out at 0.7 to 1.4 times their measured conductivities, but Cr₂O₃ at 3.4 times.", "Wavevectors q are in the reciprocal axes of the conventional cell.", "The remaining notes are on the crystal's structure and ground state.", "r²SCAN can make the volume of a compound of divalent Eu 5% too small.", "r²SCAN puts europium's filled 4f states too high, so the real gap may be much wider than r²SCAN's.", "r²SCAN can choose the wrong magnetic order, or give one to a crystal that really has none."], "caution": "Some of these results are doubtful; see the notes after them.", "values": {"conductivity_W_per_m_K": null}, "structure": {"cell": {"a": 11.011, "b": 4.235, "c": 7.213, "beta": 107.3}, "sites": [["Eu", "4i", 0.198, 0, 0.2692], ["O", "4i", 0.3509, 0, 0.5967], ["H", "4i", 0.4413, 0, 0.6154], ["Br", "4i", 0.1062, 0, 0.8151]], "relaxed_in": "r²SCAN", "starting_structure": "a calculated one, made by putting other elements into a structure from the Materials Project or the Crystallography Open Database and relaxing it with the learned potential PET-OMat"}, "ground_state": {"method": "r²SCAN", "program": "dft", "energy_above_hull_meV_per_atom": 0, "magnetic_order": "ferromagnetic"}, "notes_on_the_results": {"notes": ["The conductivity isn't settled, since the calculation gives its phonons a mean width of 14.7% of their frequencies, which is too wide for the method, whose limit is 8%. That width may be the method's error, since the crystal has stiff bonds, with phonons up to 3765 cm⁻¹, and where such bonds swing, as in a molecular ion, this method can overstate four-phonon scattering. Without four-phonon scattering, whose calculated rates are unsure once they are so high, the mean width would be 2.0%. The fitted force constants give no imaginary phonon.", "The solution itself came to 1.64 W/(m K), as a mean over directions. That and the figures below may be far off, and count as no values. In our tests, crystals that were too anharmonic mostly came out at 0.4 to 0.9 times their measured conductivities, but CuI at 4 times. The force constants were fitted to the forces in 178 randomly displaced supercells, with Born charges found by perturbation theory with PBEsol+U, on the crystal as relaxed in that, with a U of 8.8 eV on Eu.", "By direction, the solution came to 2.18 W/(m K) along a, 1.76 along b and 1.01 along c, and its principal values are 0.98, 1.76 and 2.20. The lowest lies 7° from the normal to a and b.", "The heat capacity is 1.64 MJ/(m³ K). In displacements as large as classical thermal motion's, the cubic forces are 26% of the harmonic ones. The strongest bonds set that figure, which says little of a loosely held atom. Over all the modes, most of which carry little heat, the phonons' widths are on average 14.7% of their frequencies, and would be 2.0% without four-phonon scattering. Four-phonon collisions make 33% of the scattering of those that carry the heat.", "Half of the heat is carried by phonons below 32 cm⁻¹, and nine tenths below 116, in a spectrum that reaches 3765 and whose widest gap runs from 651 to 3760. Half is carried by free paths of over 13 nm, in modes that hold 1.3% of the heat capacity. Half is carried by phonons that are faster than 1.5 km/s, and half by those that live longer than 6.9 ps. These medians follow whichever modes still carry the heat, so more scattering can raise them. Those figures are of the mean over directions. In the worst one, half of the heat is carried by modes that hold 0.47% of the heat capacity, and the carriers' velocities have a median component that way of 1.1 km/s, and their lifetimes a median of 9.6 ps. In the best, those are 0.36%, 1.2 km/s and 12 ps.", "By frequency, in steps of 50 cm⁻¹ from zero, the shares of the heat are 66, 21, 4, 0, 0 and 5%, with 3% above 300. By branch, counted from the lowest at each wavevector, the first 6 carry 20, 24, 25, 7, 3 and 2%, and the other 18 together 18%.", "These are the 8 modes with the largest shares of the heat on this mesh of 1,350 wavevectors, each with its number of equivalent wavevectors, its frequency, speed and lifetime, and their joint share: branch 3 at q = (0, 1/15, 0), ×2, 17 cm⁻¹, 3.3 km/s, 59 ps, 3.8%; branch 3 at q = (0, 1/15, 1/9), ×4, 21 cm⁻¹, 2.9 km/s, 30 ps, 2.6%; branch 3 at q = (0, 0, 1/9), ×2, 15 cm⁻¹, 2.9 km/s, 45 ps, 2.2%; branch 2 at q = (0, 0, 1/9), ×2, 9 cm⁻¹, 1.6 km/s, 110 ps, 1.7%; branch 2 at q = (0, 1/15, 1/9), ×4, 13 cm⁻¹, 1.6 km/s, 58 ps, 1.7%; branch 1 at q = (0, 0, 1/9), ×2, 6 cm⁻¹, 1.1 km/s, 200 ps, 1.6%; branch 1 at q = (1/5, 0, 0), ×2, 9 cm⁻¹, 1.5 km/s, 90 ps, 1.4%; branch 3 at q = (1/5, 0, 0), ×2, 20 cm⁻¹, 3.1 km/s, 20 ps, 1.4%. The modes nearest Γ also stand for the longer waves that the mesh misses, so their shares, and those of the lowest frequencies, depend on the mesh. The four-phonon rates are sampled at random, so the lifetime and share of a mode that is scattered mostly that way can be far off.", "It would be 47% higher without four-phonon scattering, the same with one isotope of each element, and 1% lower by relaxation times, which treat every collision as resisting the flow. Tunnelling between modes gives 33% of it, or 0.54 W/(m K), which is left out of the shares of the heat above. Our own correction for the longest sound waves, which phono3py's mesh samples poorly, gives 8% of the conductivity. In grains of 100 nm, whose walls scatter every phonon, it is 1.40 W/(m K), or 85% as much. That includes 0.54 W/(m K) of tunnelling, which was calculated again with the walls' scattering added to the modes' widths. Of the heat in those grains, tunnelling aside, half is carried below 40 cm⁻¹ and nine tenths below 249, and the lowest three branches carry 61%. With tunnelling, the conductivity within such a grain is 1.99 W/(m K) along a, 1.45 along b and 0.79 along c. Tunnelling isn't calculated again for the mean values without four-phonon scattering and with one isotope of each element, but is held at 0.54 W/(m K).", "By the fitted force constants, the lowest optical mode at Γ is 49 cm⁻¹, moving the atoms mostly along a, with 77% of its kinetic energy on Eu and 19% on Br; and the lowest mode of the waves that double the cell, at q = (0, 0, 1/2), is 20 cm⁻¹, moving the atoms mostly along b, with 66% of its kinetic energy on Eu and 26% on Br. Under 40 cm⁻¹ the fit can be off by tens of cm⁻¹, and can hide a weak instability. A mode can be low because its atoms are heavy, so these shares needn't show which atom is held most loosely.", "At 300 K its phonons are strongly damped. Heat then also shifts their frequencies, which is left out, and can change the value by a third or more. The widths and the four-phonon share may be too high, and the conductivity too low, since the crystal has stiff bonds, with phonons up to 3765 cm⁻¹, and where such bonds swing, as in a molecular ion, this method can overstate four-phonon scattering. Hydrogen's zero-point motion is large, and its effect on the force constants is left out. In our test, r²SCAN gave LiH 1.5 times its measured conductivity, and NaH 3 times a pressed pellet's.", "A separate calculation of its harmonic spectrum, by frozen waves, found no imaginary mode at its own wavevectors.", "The remaining notes are on the crystal's structure and ground state.", "Going by its formulas, the lowest mixture of competing phases holds more trivalent Eu than the crystal does. r²SCAN binds that ion too weakly, and so puts the crystal too low against that mixture."]}, "run_times": {"this_property": ["Drawing of randomly displaced supercells: 1 s on 4 vCPUs (AMD EPYC).", "r²SCAN single point, 182 runs (spin-polarised): from 19 s (24 atoms, 36 k-points) to 2.8 min (40 atoms, 60 k-points) on 16 vCPUs, summing to 3.0 h.", "PBEsol+U single point, 2 runs (8 atoms, spin-polarised): 8 s (72 k-points) and 1.8 min (240 k-points) on 4 vCPUs (Intel Xeon).", "PBEsol+U relaxation (8 atoms, 72 k-points, spin-polarised, 7 steps): 29 s on 4 vCPUs (Intel Xeon).", "PBEsol+U single point with band energies (8 atoms, 240 k-points, bands at 143 k-points, spin-polarised): 13 s on 16 vCPUs (Intel Xeon).", "PBEsol+U single point with band energies, 2 runs (8 atoms, 240 k-points, spin-polarised): 2.1 min (bands at 20 k-points) and 2.1 min (bands at 15 k-points) on 4 vCPUs (Intel Xeon).", "PBEsol+U DFPT permittivity and Born charges with their ground state (8 atoms, 72 k-points, further k-points of its own for the field's response, spin-polarised): 31 s on 16 vCPUs (Intel Xeon).", "phono3py and FourPhonon, phonon Boltzmann transport with three-phonon scattering and randomly sampled four-phonon processes, after a fit of force constants to given forces (8 atoms, 1,350 three-phonon q-points): 4.1 min on 16 vCPUs (Intel Xeon).", "Together these used 50 vCPU-hours."]}}